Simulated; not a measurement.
{"formula": "Ag2ZnSnTe4", "space_group": "I-4", "property": "doping limits", "method": {"name": "r²SCAN+rVV10 supercells of the charged native defects, at one k-point, corrected for their size, and set against HSE06's band edges", "program": "VASP 6.6.1, with our DFT code for the band edges and the permittivity, and pydefect 0.10.1 for the correction", "known_error": "Where two crystals' limits differed by 0.75 eV or more, the one with the lower value had reached the higher measured carrier density in 26 of 26 p-type pairs, mostly against three oxides, and 36 of 47 n-type ones, and in wide gaps the limits can be too hopeful by 0.7 eV or more."}, "notes": ["The limits are from vacancies of Ag, Zn, Sn and Te; interstitial Ag, Zn, Sn and Te; the antisites Te on Ag, Te on Zn, Te on Sn, Ag on Te, Zn on Te, Zn on Ag, Sn on Ag, Sn on Zn, Ag on Zn, Ag on Sn, Zn on Sn and Sn on Te. Net charges are in brackets, with any spin. With its electrons paired, each is taken at its usual charges, or, if it has none, at growing charges of both signs, up to one that is too great for it, and beyond 4 only as far as its ions' full charges lead. Unpaired electrons are tried where one of those states has a level for them. A listed state needn't be the defect's stable one anywhere in the gap, and at a high charge may include carriers that the host traps beside it. The supercell has 48 atoms, and its images lie 11.8 Å apart. There, at one mean-value k-point, away from Γ, VASP relaxed 76 defect structures with PBEsol, and then, with r²SCAN+rVV10, each defect's best at each charge that it held. A relaxation stops, often at its first step in the second functional, once it is predicted to gain under 4 meV more in the first or 8 meV in the second, and that gain is counted. One that runs out of steps may have up to 50 meV left. The size correction (after Kumagai and Oba) uses a static permittivity of 11.2 to 11.9 by axis, from our DFT code's perturbation theory with r²SCAN. That functional gives this crystal a direct gap of only 0.45 eV, so the permittivity is a rough one, from a coarse k-mesh that avoids the points of high symmetry.", "A limit is the Fermi level at which the first of these native defects costs nothing, and says nothing of whether a dopant dissolves or is shallow.", "The remaining notes are on the crystal's structure and ground state.", "The ground state's two gaps alone don't show whether spin–orbit coupling has inverted the bands.", "r²SCAN+rVV10 puts Cu's and Ag's filled d levels too high, so such a compound's gap is typically 0.6 to 1.1 eV too narrow, and can close.", "With spin–orbit coupling a gap in r²SCAN+rVV10 is usually too narrow, unless the bands are inverted, so it needn't be nearer the real one than the gap without."], "caution": "Some of these results are doubtful; see the notes after them.", "structure": {"cell": {"a": 6.388, "c": 12.38}, "sites": [["Ag", "2a", 0, 0, 0], ["Ag", "2c", 0, 0.5, 0.25], ["Zn", "2b", 0, 0, 0.5], ["Sn", "2d", 0, 0.5, 0.75], ["Te", "8g", 0.241, 0.2419, 0.3806]], "relaxed_in": "r²SCAN+rVV10", "starting_structure": "a calculated one, made by putting other elements into a structure from the Materials Project or the Crystallography Open Database and relaxing it with the learned potential PET-OMat"}, "values": {"host_band_gap_eV": 0.88, "p_type_limit_above_valence_band_eV": -0.04, "n_type_limit_below_conduction_band_eV": 0.29, "growth_for_these_limits": "the only one that competing phases leave"}, "ground_state": {"method": "r²SCAN+rVV10", "program": "our DFT code", "energy_above_hull_meV_per_atom": 18, "magnetic_order": "none"}, "notes_on_the_results": {"notes": ["Aligned by the mean electrostatic potential, HSE06's valence-band top lies 0.27 eV below r²SCAN+rVV10's, and its conduction-band bottom 0.19 eV above r²SCAN+rVV10's, whose gap is 0.42 eV with the supercell's settings. These values leave out spin–orbit coupling, which narrows the ground state's gap by 0.18 eV. The chemical potentials are bounded by the crystal's competing phases, calculated in our DFT code with r²SCAN+rVV10 at 0 K. Any lower form of its own formula is ignored. These energies put the crystal 18 meV per atom above its competing phases of other formulas, which is within the functional's error, so it is taken as level with them, which narrows the chemical potentials' range or fixes them.", "p-type limit: −0.04 eV, counted from the valence-band top into the gap, and so inside the band. Only with the Fermi level there would Zn on Ag (+) cost nothing. By HSE06's edges that is too near the edge to tell whether p-type doping is hindered. This is with chemical potentials, counted from the elements at 0 K, of −0.12 eV for Ag, −1.07 eV for Zn, −0.71 eV for Sn and 0.00 eV for Te, in equilibrium with elemental Te, solid Ag₂Te from the Materials Project, solid ZnTe from the Materials Project and solid AgSnTe₂ (structure by analogy).", "In that growth, with the Fermi level at the valence-band top, the formation energies, in the order in which the donors would pin it, are 0.04 eV for Zn on Ag (+), 0.39 eV for Sn on Zn (2+), 0.34 eV for interstitial Ag (+), 1.36 eV for Sn on Ag (3+), 1.09 eV for Sn on Ag (2+, spin 1/2), 1.23 eV for interstitial Zn (2+), 1.40 eV for Te on Zn (2+), 0.74 eV for Sn on Zn (+, spin 1/2), 2.72 eV for Te on Ag (3+), 1.90 eV for interstitial Sn (2+), 1.10 eV for Sn on Ag (+), 2.33 eV for the Te vacancy (2+), 1.21 eV for Te on Ag (+), 1.26 eV for Te on Zn (+, spin 1/2), 3.42 eV for Zn on Te (2+), 1.81 eV for Ag on Te (+), 1.90 eV for the Te vacancy (+, spin 1/2), 1.96 eV for interstitial Zn (+, spin 1/2), 2.42 eV for interstitial Sn (+, spin 1/2) and 3.10 eV for Zn on Te (+, spin 1/2). Where a defect costs more at a greater charge, by these energies it never takes that charge with the Fermi level in the gap. Zn on Ag (+) has 4 Te at 2.69 Å, where Ag had 4 Te at 2.76 Å.", "n-type limit: 0.29 eV, counted from the conduction-band bottom into the gap. With the Fermi level there, the Ag vacancy (−) costs nothing. By HSE06's edges that is too near the edge to tell whether n-type doping is hindered. This is in the same growth.", "In that growth, with the Fermi level at the conduction-band bottom, the formation energies, in the order in which the acceptors would pin it, are −0.29 eV for the Ag vacancy (−), −0.23 eV for Ag on Zn (−), −0.31 eV for the Zn vacancy (2−), −0.12 eV for Zn on Sn (2−), 0.51 eV for Ag on Sn (2−, spin 1/2), 0.80 eV for Ag on Sn (3−), 0.47 eV for Zn on Sn (−, spin 1/2), 1.52 eV for the Sn vacancy (3−, spin 1/2), 2.03 eV for the Sn vacancy (4−), 2.50 eV for Ag on Te (3−), 3.56 eV for Zn on Te (4−), 3.15 eV for Zn on Te (3−, spin 1/2), 2.35 eV for Ag on Te (2−, spin 1/2), 2.60 eV for interstitial Te (2−), 2.71 eV for Zn on Te (2−), 2.89 eV for Sn on Te (2−), 2.26 eV for Sn on Te (−, spin 1/2) and 2.72 eV for Ag on Te (−). Where a defect costs more at a greater charge, by these energies it never takes that charge with the Fermi level in the gap. For a lower form of interstitial Te (2−) and interstitial Te (3−) there is only a rough estimate from PBEsol, by which each would pin the Fermi level later. Around the Ag vacancy (−), its 4 nearest Te (at first 2.76 Å away) move about 0.25 Å inwards.", "Interstitial Sn (4+), interstitial Sn (3+), Te on Ag (2+), Te on Zn (4+), Te on Zn (3+), Te on Sn (2+), Te on Sn (+), Ag on Te (3+), Ag on Te (2+), Zn on Te (4+), Zn on Te (3+) and the Zn vacancy (−) are left out, since each doesn't hold that charge here, and takes electrons from the valence band or from distant atoms. The Te vacancy (2−), the Te vacancy (−), interstitial Te (−) and Zn on Te (−) are left out, since each doesn't hold that charge here, and gives electrons to the conduction band or to distant atoms. Whether a defect holds a charge was tested only in PBEsol or r²SCAN, so a state that is left out might be held with the Fermi level between r²SCAN's band edge and HSE06's. The p-type limit lies beyond r²SCAN's own band edge, so such a state could pin the Fermi level sooner. A hole or an electron in a wide orbital that is made of a band's own states is taken to move with that band's edge from r²SCAN to HSE06. The formation energies above include that change, which is 0.55 eV for the Te vacancy (2+), 0.27 eV for the Te vacancy (+, spin 1/2), 0.19 eV for interstitial Zn (+, spin 1/2), 0.55 eV for Te on Ag (3+), 0.55 eV for Zn on Te (2+), 0.27 eV for Zn on Te (+, spin 1/2), 0.38 eV for Ag on Te (−), 0.27 eV for Zn on Sn (−, spin 1/2) and 0.38 eV for Sn on Te (2−)."]}, "run_times": {"this_property": ["Our DFT code, r²SCAN single point, 2 runs (8 atoms): 10 s (36 k-points) and 22 s (144 k-points) on 4 vCPUs.", "Our DFT code, r²SCAN single point with band energies, 2 runs (8 atoms, 5×5×5 k-mesh): 15 s (bands at 3 k-points) and 41 s (bands at 80 k-points) on 4 vCPUs.", "Our DFT code, HSE06 single point with band energies (8 atoms, 75 k-points, bands at 1 k-point): 80 s on 16 vCPUs (AMD EPYC).", "Our DFT code, HSE06 single point (8 atoms, 75 k-points): 65 s on 16 vCPUs (AMD EPYC).", "Our DFT code, r²SCAN single point with band energies (8 atoms, 75 k-points, bands at 4 k-points): 7 s on 4 vCPUs (Intel Xeon 6975P-C).", "Our DFT code, r²SCAN DFPT permittivity and Born charges with their ground state (8 atoms, 32 k-points): 1.8 min on 16 vCPUs (AMD EPYC).", "Our DFT code, r²SCAN DFPT Γ-point phonons with their ground state (8 atoms, 32 k-points): 62 min on 4 vCPUs (Intel Xeon Platinum 8488C).", "pydefect, finite-size charge corrections, 116 runs: 2 to 4 s each on 4 vCPUs (AMD EPYC), summing to 5.5 min.", "Its runs, timed or not, include those on the perfect crystal, and any on an element, but not those behind its hull of competing phases."]}}